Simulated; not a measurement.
{"formula": "Ba4B2ON4", "space_group": "Cmce", "property": "point defect", "of": {"defect": "Ba vacancy", "site": ["Ba", "8f", 0, 0.1936, 0.3065]}, "method": {"name": "HSE06 supercell at one k-point, with the atoms held where r²SCAN left them after a search in PBEsol, and corrected for its size", "program": "VASP 6.6.1, with our DFT code for the band gap and the permittivities, and pydefect 0.10.1 for the correction"}, "notes": ["The remaining notes are on the crystal's structure and ground state.", "The gap in r²SCAN is typically 20 to 30% too narrow, by our tests."], "caution": "Some of these results are doubtful; see the notes after them.", "structure": {"cell": {"a": 15.813, "b": 7.295, "c": 7.323}, "sites": [["Ba", "8d", 0.1741, 0, 0], ["Ba", "8f", 0, 0.1936, 0.3065], ["B", "8d", 0.3623, 0, 0], ["O", "4a", 0, 0, 0], ["N", "16g", 0.1342, 0.13, 0.6289]], "relaxed_in": "r²SCAN", "starting_structure": "a measured one from the Crystallography Open Database"}, "values": {"stable_charges": null, "transition_levels": null}, "ground_state": {"method": "r²SCAN", "program": "our DFT code", "energy_above_hull_meV_per_atom": 0, "magnetic_order": "none"}, "notes_on_the_results": {"notes": ["Charges from +4 to −2 were calculated, in a supercell of 66 atoms whose images lie 10.3 Å apart. There, at one mean-value k-point, away from Γ, VASP relaxed 36 defect structures with PBEsol, and then, with r²SCAN, the best at each charge that the defect held. A relaxation stops, often at its first step in the second functional, once it is predicted to gain under 4 meV more in the first or 8 meV in the second, and that gain is counted. One that runs out of steps may have up to 50 meV left. The size correction (after Kumagai and Oba) uses a static permittivity of 16.3 to 18.0 by axis. Of two sites it is on the one that is lowest at a charge of −2, by 0.25 eV in PBEsol. Its other charges were started only there, and on another site its levels may differ.", "VASP then ran HSE06 on eight of the defect's structures and on the perfect cell, with the atoms held. Those are the states that were stable in r²SCAN or might become so, and the hybrid hasn't tested any other charge. The valence-band top is the perfect cell's highest level, moved by r²SCAN's step from its k-point to the true top, and the gap of 4.0 eV is HSE06's by our DFT code.", "Its levels in HSE06 aren't settled, since not every run finished soundly.", "Counting from the valence-band top, the study from r²SCAN's energies, in the same gap, has (+4/+3) at 0.37 eV; (+3/+1) at 0.46 eV; (+1/−2) at 0.97 eV. Not all of that study's levels are settled.", "These further numbers aren't settled. By HSE06's own states, at +4, +3, +2, +1, 0, −1 and −2, (+4/+3) lies 0.29 eV above the valence-band top, the metastable (−1/−2) lies 0.48 eV above the valence-band top, (+3/+1) lies 0.58 eV above the valence-band top and (+1/−2) lies 1.05 eV above the valence-band top."], "on_the_method": {"known_error": "This sort of defect wasn't checked systematically, but donors' levels deeper than 0.1 eV were 0.3 eV from measured ones on average, and anion vacancies' 0.5 eV."}}, "run_times": {"this_property": ["Our DFT code, r²SCAN single point (22 atoms, 36 k-points): 8 s on 4 vCPUs (AMD EPYC).", "Our DFT code, HSE06 single point with band energies, 2 runs (22 atoms, 3×3×3 k-mesh): 55 s (bands at 1 k-point) and 2.9 min (bands at 2 k-points) on 16 vCPUs.", "Our DFT code, r²SCAN single point with band energies (22 atoms, 48 k-points, bands at 4 k-points): 15 s on 4 vCPUs (AMD EPYC).", "Our DFT code, r²SCAN DFPT Γ-point phonons, permittivity and Born charges with their ground state (22 atoms, 36 k-points, further k-points of its own for the field's response): 55 s on 16 vCPUs (AMD EPYC).", "pydefect, finite-size charge corrections, 51 runs: 1 to 9 s each on 4 vCPUs, summing to 2.5 min.", "Its runs, timed or not, include those on the perfect crystal, and the semilocal search for the defect's structures."]}}